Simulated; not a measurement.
{"formula": "Sc8Hf", "space_group": "I4/mmm", "property": "magnetic ground state among collinear orders", "method": {"name": "r²SCAN", "program": "dft", "known_error": "On metals with no moment on V to Ni or in an f shell in our tests, it told rightly whether a magnet has a net moment or is an antiferromagnet in 4 of 7, gave moments to 7 of 18 that have no magnetic order, and made weak magnets' moments several times too large. Its competing phases and elements may have used any of our builds. Put on one zero, their energies agreed within 0.13 meV per atom in nine of ten, but about one magnetic run in fifty ended in another state."}, "notes": ["The moments are spins alone, and a site's is that within a sphere whose radius is about 0.4 of its atom's shortest bond.", "A label such as Sc2 counts that element's sites, in the structure's order.", "The values with spin–orbit coupling rest on a further run, with no atom moved and the spins started along c. All the others leave it out."], "caution": "Some of these results are doubtful; see the notes after them.", "structure": {"cell": {"a": 9.816, "c": 4.621}, "sites": [["Sc", "8h", 0.3391, 0.3391, 0], ["Sc", "8i", 0.3288, 0, 0], ["Hf", "2a", 0, 0, 0]], "relaxed_in": "r²SCAN", "starting_structure": "a calculated one from the Alexandria database"}, "values": {"magnetic_order": "antiferromagnetic", "kind_of_order_is_decided_in_this_method": true, "net_moment_μB_per_formula_unit": 0.0, "site_moments_μB": {"Sc2": [0.43, -0.43]}, "with_spin_orbit": {"sizes_of_spin_moments_μB": {"Sc": {"from": 0.0, "to": 0.43}}}, "without_it_on_the_same_k_points": {"sizes_of_spin_moments_μB": {"Sc": {"from": 0.0, "to": 0.43}}}, "list_of_orders": [{"order": "the ground state's order (spins opposed in none of the Sc2–Sc2 pairs at 3.40 Å and all at 4.54 Å)", "energy_meV_per_magnetic_atom": -17.2}, {"order": "spins opposed in all of the Sc2–Sc2 pairs at 3.40 Å (0.4 μB on only half of the Sc)", "energy_meV_per_magnetic_atom": -11.0}, {"order": "no moments", "energy_meV_per_magnetic_atom": 0}]}, "ground_state": {"method": "r²SCAN", "program": "dft", "energy_above_hull_meV_per_atom": 87}, "notes_on_the_results": {"notes": ["By their coarse meshes of k-points, the list's energies can be several meV off.", "Spins are parallel out to 3.36 Å, and opposed in all of the Sc2–Sc2 pairs at 4.56 Å and in none at 4.62 Å. The spins form (100) layers 1.7 Å apart, three up and three down. DFT often gives a metal weak moments that the real one lacks, so this one's may not be real.", "This is the lowest state found from 11 collinear starts. The list's distances and energies, per magnetic atom, are from rougher runs with fewer k-points, on the structure relaxed from parallel spins. With the two compared states relaxed and with the full k-points, this state lies 17.1 meV per magnetic atom below the state without moments. The atoms that count as magnetic here are half of the Sc."]}}